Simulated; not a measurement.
{"formula": "CrRu3", "space_group": "P6_3/mmc", "property": "plasma frequency and Fermi velocity", "method": {"name": "r²SCAN", "program": "The DFT code and BoltzTraP2 26.3.1", "known_error": "In our tests on 28 metals, its plasma frequencies missed the measured ones by 13% in the median and were mostly too high, most of all in the magnets Fe and FeSn, at 1.7 and 2.6 times the measured."}, "notes": ["BoltzTraP2 interpolated the bands from 976 irreducible k-points. The sums over the Fermi surface are at 300 K, without spin–orbit coupling. The plasma frequency is Drude's, unscreened. All electrons are taken to have one mean free path λ, which isn't calculated. Correlations that make electrons heavier are left out.", "These are the figures of the magnetic order that is given, and can change much with that order.", "The remaining notes are on the crystal's structure and ground state.", "r²SCAN puts the magnetic metals Cr, Fe and Co too low in energy beside many of their compounds, so one that has been made can seem unstable, most of all where that element is among its competing phases.", "r²SCAN can give a metal moments that are too large, or that the real one lacks, and can choose the wrong order."], "values": {"plasma_frequency_eV": 5.02, "rms_fermi_velocity_1e5_m_per_s": 4.05, "resistivity_times_mean_free_path_1e-16_ohm_m2": 9.34, "lowest_plasma_frequency_eV": 4.64, "highest_plasma_frequency_eV": 5.7, "resistivity_times_mean_free_path_along_best_axis_1e-16_ohm_m2": 6.9, "resistivity_times_mean_free_path_along_worst_axis_1e-16_ohm_m2": 11.4, "spin_polarisation_of_current_percent": 21}, "structure": {"cell": {"a": 5.392, "c": 4.26}, "sites": [["Cr", "2c", "1/3", "2/3", 0.25], ["Ru", "6h", 0.8322, 0.6644, 0.25]], "relaxed_in": "r²SCAN", "starting_structure": "a calculated one, made by putting other elements into a structure from the Materials Project or the Crystallography Open Database and relaxing it with the learned potential PET-OMat"}, "ground_state": {"method": "r²SCAN", "program": "dft", "energy_above_hull_meV_per_atom": 41, "magnetic_order": "ferrimagnetic"}, "notes_on_the_results": {"notes": ["The plasma frequency is 4.64 eV in the ab plane and 5.70 along c, with a root mean square of 5.02.", "The resistivity times λ is 11.4 × 10⁻¹⁶ Ω m² in the ab plane and 6.90 along c, with a harmonic mean of 9.34.", "The mean plasma frequency is 3.90 eV for the majority spin and 3.15 eV for the minority spin, which add in squares. In these sums the two spins have 0.41 and 0.38 states per eV and atom, with root-mean-square velocities of 4.39 and 3.66 × 10⁵ m/s. With one relaxation time, the current's spin polarisation is 21%, in favour of the majority spin."]}, "run_times": {"this_property": ["r²SCAN single point with band energies (8 atoms, 972 k-points, bands at 72 k-points, spin-polarised): 10 s on 16 vCPUs (Intel Xeon).", "r²SCAN single point with band energies, 7 runs (8 atoms, 972 k-points, spin-polarised): from 19 s (bands at 171 k-points) to 55 s (bands at 488 k-points) on 4 vCPUs, summing to 5.0 min.", "BoltzTraP2, band interpolation and Boltzmann transport, 4 runs (8 atoms): from 12 s (20 bands, 72 irreducible k-points) to 29 s (22 bands, 976 irreducible k-points) on 4 vCPUs (Intel Xeon), summing to 84 s.", "Together these used 28 vCPU-minutes."]}}